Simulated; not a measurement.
{"formula": "ZrNbSb", "space_group": "Pnma", "property": "plasma frequency and Fermi velocity", "method": {"name": "r²SCAN", "program": "The DFT code and BoltzTraP2 26.3.1", "known_error": "In our tests on 28 metals, its plasma frequencies missed the measured ones by 13% in the median and were mostly too high, most of all in the magnets Fe and FeSn, at 1.7 and 2.6 times the measured."}, "notes": ["BoltzTraP2 interpolated the bands from 966 irreducible k-points. The sums over the Fermi surface are at 300 K, without spin–orbit coupling. The plasma frequency is Drude's, unscreened. All electrons are taken to have one mean free path λ, which isn't calculated. Correlations that make electrons heavier are left out."], "caution": "The crystal's structure or ground state is in some doubt; see the notes after the results.", "structure": {"cell": {"a": 7.368, "b": 3.812, "c": 8.956}, "sites": [["Zr", "4c", 0.0578, 0.25, 0.1689], ["Nb", "4c", 0.1259, 0.25, 0.5611], ["Sb", "4c", 0.2422, 0.25, 0.8618]], "relaxed_in": "r²SCAN", "starting_structure": "a calculated one from the Open Quantum Materials Database"}, "values": {"plasma_frequency_eV": 2.88, "rms_fermi_velocity_1e5_m_per_s": 3.74, "resistivity_times_mean_free_path_1e-16_ohm_m2": 23.9, "lowest_plasma_frequency_eV": 2.53, "highest_plasma_frequency_eV": 3.1, "resistivity_times_mean_free_path_along_best_axis_1e-16_ohm_m2": 20.9, "resistivity_times_mean_free_path_along_worst_axis_1e-16_ohm_m2": 29.2}, "ground_state": {"method": "r²SCAN", "program": "dft", "energy_above_hull_meV_per_atom": 7, "magnetic_order": "none"}, "notes_on_the_results": {"notes": ["The plasma frequency is 3.10 eV along a, 3.00 along c and 2.53 along b, with a root mean square of 2.88. On their own k-mesh, these sums have 0.48 states per eV and atom at the Fermi level.", "The resistivity times λ is 20.9 × 10⁻¹⁶ Ω m² along a, 23.1 along c and 29.2 along b, with a harmonic mean of 23.9.", "The remaining notes are on the crystal's structure and ground state.", "The crystal lies 7 meV per atom above another structure of this formula, one from our own calculations in space group I4/mmm."]}, "run_times": {"this_property": ["r²SCAN single point with band energies, 7 runs (12 atoms, 200 k-points): from 10 s (bands at 65 k-points) to 39 s (bands at 966 k-points) on 16 vCPUs (AMD EPYC), summing to 2.2 min.", "BoltzTraP2, band interpolation and Boltzmann transport, 4 runs (12 atoms): from 3 s (7 bands, 65 irreducible k-points) to 9 s (8 bands, 966 irreducible k-points) on 4 vCPUs, summing to 19 s.", "Together these used 37 vCPU-minutes."]}}